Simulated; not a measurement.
{"material": "amorphous Fe₅₉Zr₁₇Si₁₅Ta₉", "nominal_atomic_percent": {"Fe": 59.0, "Si": 15.0, "Ta": 9.0, "Zr": 17.0}, "how_its_cells_were_made": "The learned potential PET-OMat-S 1.0 cooled 4 melts of about 100 atoms (starting temperature 2000 to 2300 K) at 22 to 26 K/ps, with its pressure corrected to DFT's, to 45% of their starting temperature, and then to 300 K in a few ps. VASP, in r²SCAN at one k-point, with collinear spin from a ferromagnetic start, then relaxed each glass's atoms and volume at 0 K. So fast a quench leaves more disorder than a real glass has, and the composition may really crystallise or unmix.", "cell": "Number 1 of 4. One cell's values scatter about the glass's.", "atoms_in_the_cell": {"Fe": 58, "Si": 15, "Ta": 8, "Zr": 17}, "structure": {"method": "A learned potential's quench, relaxed in r²SCAN by VASP.", "cubic_cell_side_angstrom": 11.189, "positions_angstrom": {"Fe": [[5.06, 1.39, 10.16], [4.18, 6.16, 5.49], [8.01, 7.11, 0.45], [10.57, 7.68, 0.02], [8.17, 9.74, 3.99], [8.02, 7.31, 4.53], [4.55, 10.26, 1.64], [8.06, 8.82, 6.37], [11.08, 11.19, 7.8], [10.13, 5.65, 1.43], [2.99, 8.28, 5.47], [9.59, 10.74, 5.78], [4.66, 1.72, 6.38], [2.03, 4.47, 8.5], [8.54, 3.23, 9.87], [9.89, 10.14, 11.18], [8.0, 5.92, 2.59], [1.09, 10.91, 9.93], [8.71, 4.84, 7.79], [0.36, 3.56, 4.35], [8.54, 10.44, 8.3], [4.59, 4.2, 10.03], [2.38, 6.35, 7.13], [4.38, 5.01, 7.8], [5.69, 7.19, 9.62], [0.63, 2.61, 7.16], [7.98, 4.9, 5.0], [1.95, 5.96, 4.56], [1.07, 9.96, 5.63], [9.45, 5.52, 10.28], [2.44, 10.32, 3.12], [0.36, 5.1, 6.5], [3.51, 2.48, 8.6], [10.09, 1.25, 9.87], [9.79, 3.65, 5.84], [0.21, 0.65, 0.72], [10.36, 8.95, 7.13], [0.63, 5.54, 10.95], [5.41, 4.07, 5.48], [9.41, 3.77, 2.92], [8.88, 1.57, 4.27], [4.14, 4.65, 3.45], [4.64, 10.19, 4.16], [5.88, 0.33, 8.27], [1.11, 8.28, 3.7], [5.69, 8.38, 5.28], [6.27, 9.09, 7.95], [1.81, 1.5, 3.08], [7.06, 5.2, 9.71], [6.6, 11.15, 2.87], [2.07, 0.78, 7.27], [4.29, 9.25, 9.52], [10.1, 8.54, 4.81], [4.31, 7.65, 7.56], [4.27, 3.38, 1.15], [1.24, 1.93, 9.46], [6.44, 3.07, 11.07], [9.53, 7.93, 2.37]], "Si": [[9.44, 6.71, 6.54], [4.66, 8.19, 0.47], [6.02, 6.08, 3.95], [8.22, 4.32, 0.8], [2.28, 3.75, 10.76], [5.67, 1.27, 1.22], [0.73, 7.54, 6.01], [8.31, 9.84, 1.62], [7.55, 1.18, 9.68], [7.24, 2.73, 5.61], [0.96, 6.89, 1.8], [2.78, 0.49, 5.12], [10.82, 9.21, 9.35], [3.28, 0.13, 9.17], [10.78, 1.95, 2.68]], "Ta": [[10.79, 3.27, 0.42], [1.92, 8.99, 8.09], [4.14, 10.2, 6.83], [0.18, 6.74, 8.6], [6.23, 3.07, 8.11], [6.47, 8.36, 2.53], [0.21, 1.2, 5.2], [10.72, 3.9, 8.85]], "Zr": [[6.59, 10.01, 10.76], [2.85, 1.17, 0.57], [8.47, 7.76, 9.01], [3.6, 7.49, 2.9], [8.99, 1.74, 7.37], [10.75, 10.43, 2.93], [4.37, 1.78, 3.52], [2.72, 3.57, 5.79], [8.51, 1.39, 1.16], [6.62, 6.32, 6.88], [6.78, 0.0, 5.76], [3.03, 6.54, 10.07], [10.48, 5.97, 4.05], [6.69, 3.39, 2.92], [5.63, 5.67, 1.01], [1.84, 4.22, 2.26], [1.87, 9.19, 0.5]]}}, "density": {"method": "The volume that VASP's r²SCAN gave after the learned potential's quench.", "known_error": "Against 31 measured amorphous metals it was 3% high on average, and its root-mean-square error in a change was 9%.", "g_per_cm3": 7.89}}